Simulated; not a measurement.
{"formula": "C30H36B2O4", "space_group": "P-1", "property": "Bader charges", "method": {"name": "r²SCAN+rVV10, with Bader's analysis of the density", "program": "our DFT code", "known_error": "In our tests on over 100 crystals, our DFT code's and VASP's mean charges of an element differed by 0.01 e in the median, and by about 0.3 e at most, in perchlorates, where our DFT code's match a calculation with all the electrons."}, "notes": ["Sites are numbered by element in the order of the structure's list, and are given only where an element's atoms differ by 0.05 e or more.", "A Bader charge is not an oxidation state: in a salt it's usually smaller, and in an alloy it also counts how the atoms share the space.", "Our own script averages the atoms' charges, and gives any maximum of the density on a bond between two like atoms of a non-metal or metalloid to those atoms.", "The remaining notes are on the crystal's structure and ground state.", "In a crystal of molecules, the gap in r²SCAN+rVV10 was typically 35 to 45% narrower than by G₀W₀ in our tests."], "values": {"mean_charges_e": {"C": 0.01, "H": 0.02, "B": 2.25, "O": -1.37}, "charges_of_unlike_sites_e": {"C1": 0.03, "C2": 0.02, "C3": 0.02, "C4": -0.01, "C5": 0.48, "C6": 0.02, "C7": 0.03, "C8": 0.48, "C9": 0.0, "C10": -0.72, "C11": -0.02, "C12": -0.03, "C13": 0.0, "C14": -0.06, "C15": -0.02, "H1": 0.0, "H2": -0.01, "H3": 0.04, "H4": 0.0, "H5": -0.02, "H6": -0.01, "H7": -0.01, "H8": 0.1, "H9": 0.0, "H10": -0.01, "H11": 0.05, "H12": 0.0, "H13": 0.0, "H14": -0.01, "H15": 0.05, "H16": -0.01, "H17": 0.07, "H18": 0.04}, "mean_basin_volumes_Å3": {"C": 9.7, "H": 6.9, "B": 2.2, "O": 15.0}}, "structure": {"cell": {"a": 4.71, "b": 9.714, "c": 13.9, "alpha": 74.89, "beta": 82.77, "gamma": 83.98}, "sites": [["C", "2i", 0.0067, 0.2596, 0.0206], ["C", "2i", 0.0365, 0.6326, 0.8293], ["C", "2i", 0.1045, 0.5868, 0.6568], ["C", "2i", 0.1599, 0.7846, 0.052], ["C", "2i", 0.1774, 0.8926, 0.3735], ["C", "2i", 0.1847, 0.6557, 0.9145], ["C", "2i", 0.2328, 0.5626, 0.7565], ["C", "2i", 0.2777, 0.8222, 0.2993], ["C", "2i", 0.295, 0.0131, 0.3809], ["C", "2i", 0.2895, 0.4066, 0.5529], ["C", "2i", 0.304, 0.5377, 0.577], ["C", "2i", 0.3799, 0.0075, 0.7665], ["C", "2i", 0.5003, 0.8696, 0.2277], ["C", "2i", 0.4864, 0.3731, 0.4764], ["C", "2i", 0.4797, 0.9378, 0.6915], ["H", "2i", 0.0257, 0.8477, 0.0972], ["H", "2i", 0.0515, 0.2628, 0.2126], ["H", "2i", 0.0968, 0.4644, 0.33], ["H", "2i", 0.0511, 0.7019, 0.6292], ["H", "2i", 0.1084, 0.1643, 0.0693], ["H", "2i", 0.1496, 0.4303, 0.1406], ["H", "2i", 0.1836, 0.3228, 0.9796], ["H", "2i", 0.2193, 0.0656, 0.4402], ["H", "2i", 0.2539, 0.6909, 0.1038], ["H", "2i", 0.2623, 0.5529, 0.9618], ["H", "2i", 0.2023, 0.967, 0.8204], ["H", "2i", 0.2734, 0.4477, 0.7893], ["H", "2i", 0.3353, 0.8489, 0.0113], ["H", "2i", 0.3765, 0.7136, 0.8826], ["H", "2i", 0.3775, 0.8444, 0.6885], ["H", "2i", 0.4426, 0.6075, 0.7423], ["H", "2i", 0.4208, 0.1864, 0.8293], ["H", "2i", 0.4768, 0.2714, 0.4584], ["B", "2i", 0.0677, 0.2968, 0.603], ["O", "2i", 0.0392, 0.1794, 0.5654], ["O", "2i", 0.1274, 0.704, 0.3127]], "relaxed_in": "r²SCAN+rVV10", "starting_structure": "a measured one from the Crystallography Open Database"}, "ground_state": {"method": "r²SCAN+rVV10", "program": "our DFT code", "energy_above_hull_meV_per_atom": 143, "magnetic_order": "none"}, "notes_on_the_results": {"notes": ["The remaining notes are on the crystal's structure and ground state.", "Its volume ends 6% smaller than in the measured structure from which it began. The calculation leaves out thermal and zero-point expansion."]}, "run_times": {"this_property": ["Our DFT code, r²SCAN+rVV10 single point with Bader charges (72 atoms, 80 k-points): 47 s on 16 vCPUs (Intel Xeon)."]}}